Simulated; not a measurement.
{"formula": "TcCl3", "space_group": "C2/m", "property": "electric field gradients and quadrupole couplings", "method": {"name": "r²SCAN+rVV10", "program": "dft", "known_error": "In our tests on 74 crystals, none a known magnet or with a U, 83 quadrupole couplings lay typically 10% from the measured ones, but small ones can be far off, and in four salts with nearly degenerate d orbitals Fe's Mössbauer splittings were mostly 1.6 to 3 times too large."}, "notes": ["The gradients are for atoms at rest. Vzz is the tensor's principal value of largest size. A coupling is the size of eQVzz/h, for the isotope's tabulated quadrupole moment Q (Stone, IAEA, INDC(NDS)-0833, 2021). A site's number counts its element's sites in the structure's order.", "The gradients are those of the magnetic state, whose order, uneven filling of the orbitals or slight distortion can give a site a gradient or an asymmetry that the structure's symmetry forbids. Where it makes a site's atoms differ, the largest is given. An NQR line leaves out the hyperfine field of that order, which would split it.", "The remaining notes are on the crystal's structure and ground state.", "A real form can lie above another if it is made at high pressure or temperature. DFT can also misrank two forms, as r²SCAN puts rutile above anatase, and hcp Co above bcc.", "Without a U, the gap in r²SCAN+rVV10 of a compound with moments on an open d shell can be several times too narrow.", "r²SCAN+rVV10 can choose the wrong magnetic order, or give one to a crystal that really has none."], "caution": "The crystal's structure or ground state is in some doubt; see the notes after the results.", "structure": {"cell": {"a": 6.027, "b": 9.573, "c": 6.208, "beta": 107.9}, "sites": [["Tc", "4g", 0, 0.1408, 0], ["Cl", "4i", 0.249, 0, 0.2695], ["Cl", "8j", 0.2349, 0.3306, 0.2201]], "relaxed_in": "r²SCAN+rVV10", "starting_structure": "a measured one from the Crystallography Open Database"}, "values": {"sites": {"Tc": {"Vzz_1e21_V_per_m2": -8.13, "asymmetry": 0.29, "isotope": "99Tc", "quadrupole_coupling_size_MHz": 25.3, "highest_NQR_line_MHz": 4.19}, "Cl1": {"Vzz_1e21_V_per_m2": -16.5, "asymmetry": 0.02, "Vzz_axis": "at 89° to its shortest bond (to Tc)", "isotope": "35Cl", "quadrupole_coupling_size_MHz": 32.5, "highest_NQR_line_MHz": 16.3}, "Cl2": {"Vzz_1e21_V_per_m2": -15.4, "asymmetry": 0.52, "Vzz_axis": "at 88° to its shortest bond (to Tc)", "isotope": "35Cl", "quadrupole_coupling_size_MHz": 30.5, "highest_NQR_line_MHz": 15.9}}}, "ground_state": {"method": "r²SCAN+rVV10", "program": "dft", "energy_above_hull_meV_per_atom": 18, "magnetic_order": "antiferromagnetic", "kind_of_order_is_decided_in_this_method": false}, "notes_on_the_results": {"notes": ["By Löwdin's projections, Cl1's p orbital along the axis of Vzz holds 1.91 electrons, and the two across it 1.63 each on average; Cl2's p orbital along the axis of Vzz holds 1.94 electrons, and the two across it 1.70 each on average. These counts move charge from anions to cations, so they compare only between sites with like neighbours, and to about 0.03 electron. In our tests such counts followed large changes of a gradient, but not always those of about 10%.", "The remaining notes are on the crystal's structure and ground state.", "The crystal lies 18 meV per atom above another structure of this formula, a measured one (COD 4103494) in space group R-3m.", "The magnetic order is undecided, since the lowest states are too close to rank with confidence."]}, "run_times": {"this_property": ["r²SCAN+rVV10 single point with electric field gradients (16 atoms, 147 k-points, spin-polarised): 21 s on 16 vCPUs (AMD EPYC).", "r²SCAN+rVV10 single point (16 atoms, 147 k-points, spin-polarised): 27 s on 16 vCPUs (AMD EPYC).", "Together these used 13 vCPU-minutes."]}}